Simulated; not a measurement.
{"formula": "Cr2(PO4)I", "space_group": "P2_1/c", "property": "relaxed structure and formation energy", "method": {"name": "r²SCAN+U (U = 1 eV on Cr)", "program": "dft", "known_error": "On oxides and halides with a U in our tests, it missed measured formation enthalpies by 0.03 eV per atom and volumes by 1% on average. Its competing phases and elements may have used any of our builds. Put on one zero, their energies agreed within 0.13 meV per atom in nine of ten, but about one magnetic run in fifty ended in another state."}, "notes": ["A learned potential took the relaxation's first steps, and DFT finished it. No distortion of lower symmetry was looked for, except any that an order of spins or orbitals brings, so the crystal may be unstable against one.", "The values with spin–orbit coupling rest on a further run, with no atom moved and the spins started along c. All the others leave it out.", "The hull is built from a list of measured and predicted phases of these elements, in the same method. Most of those were relaxed by a learned potential and then loosely by DFT, which in a few left the potential's cell as it was.", "The energies of the metals with a U, and of O₂, F₂ and Cl₂, each have a shift that is fitted to measured formation enthalpies.", "A label such as Cr1 counts that element's sites, in the structure's order.", "Our list of phases has no other structure of this formula, so none was compared.", "Its gap is called direct or indirect in the zone of the magnetic cell, which is twice as large as the crystal's primitive cell and folds its bands.", "In our tests on oxides, the gap in r²SCAN with a U missed measured ones by 0.5 eV on average, and was about as often too wide as too narrow.", "r²SCAN+U can choose the wrong magnetic order, or give one to a crystal that really has none."], "caution": "Some of these results are doubtful; see the notes after them.", "structure": {"cell": {"a": 6.418, "b": 6.333, "c": 12.581, "beta": 104.83}, "sites": [["Cr", "4e", 0.0399, 0.1494, 0.1014], ["Cr", "4e", 0.4094, 0.5088, 0.1063], ["P", "4e", 0.0737, 0.1306, 0.3771], ["O", "4e", 0.0347, 0.1647, 0.9375], ["O", "4e", 0.055, 0.1713, 0.2587], ["O", "4e", 0.0977, 0.0332, 0.6077], ["O", "4e", 0.3001, 0.0376, 0.4362], ["I", "4e", 0.5026, 0.0289, 0.1599]], "relaxed_in": "r²SCAN+U (U = 1 eV on Cr)", "before_relaxation": {"source": "a calculated one from the Materials Project", "space_group": "P2_1/c", "cell": {"a": 6.528, "b": 6.431, "c": 12.821, "beta": 105}, "sites": [["Cr", "4e", 0.0406, 0.1493, 0.1032], ["Cr", "4e", 0.4115, 0.5123, 0.1071], ["P", "4e", 0.073, 0.1312, 0.3779], ["O", "4e", 0.0352, 0.1656, 0.9385], ["O", "4e", 0.0556, 0.1739, 0.261], ["O", "4e", 0.0986, 0.031, 0.6085], ["O", "4e", 0.2978, 0.0365, 0.4362], ["I", "4e", 0.4994, 0.03, 0.1598]]}}, "values": {"formation_energy_eV_per_atom": -1.976, "energy_above_hull_meV_per_atom": 24, "band_gap_eV": 1.66, "gap_is_direct": false, "least_direct_gap_eV": 1.69, "density_g_per_cm3": 4.38, "volume_Å3_per_atom": 15.45, "magnetic_order": "antiferromagnetic", "kind_of_order_is_decided_in_this_method": true, "net_moment_μB_per_formula_unit": 0.0, "formation_energy_with_spin_orbit_eV_per_atom": -1.972, "band_gap_with_spin_orbit_eV": 1.62, "dimensions_of_bonding": 3, "is_polar": false, "nearest_neighbours_Å": {"P–O": 1.49, "Cr–O": 1.96, "Cr–I": 2.85}, "neighbours": {"Cr1": "4 O at 1.96 to 2.07 Å and 1 I at 2.97 Å [CrO₄I square pyramid]", "Cr2": "3 O (1 at 2.02, 1 at 2.08 and 1 at 2.10 Å), 3 I (1 at 2.85, 1 at 3.14 and 1 at 3.38 Å) and 2 Cr at 3.18 and 3.28 Å [2 more O at 3.45 to 3.53 Å]", "P": "4 O (1 at 1.49, 2 at 1.56 and 1 at 1.57 Å)", "O1, O3 and O4": "1 P at 1.56 to 1.57 Å and 2 Cr at 2.02 to 2.10 Å", "O2": "1 P at 1.49 Å and 1 Cr at 1.96 Å (P–O–Cr 166°)", "I": "4 Cr at 2.85 to 3.38 Å"}, "shortest_distances_of_other_pairs_Å": {"Cr–Cr": 3.11, "Cr–P": 3.16}, "lowest_mixture_of_other_formulas": [{"formula": "CrPO4", "space_group": "Imma", "share_of_atoms": 0.525, "formation_energy_eV_per_atom": -2.47, "structure_is_from": "the Materials Project"}, {"formula": "Cr2O3", "space_group": "R-3c", "share_of_atoms": 0.25, "formation_energy_eV_per_atom": -2.375, "structure_is_from": "the Materials Project"}, {"formula": "CrI2", "space_group": "C2/m", "share_of_atoms": 0.188, "formation_energy_eV_per_atom": -0.583, "structure_is_from": "the Materials Project"}, {"formula": "P", "share_of_atoms": 0.037}], "energy_above_that_mixture_meV_per_atom": 24}, "notes_on_the_results": {"notes": ["Through its 4 O and 1 I, Cr1 shares edges with 2 Cr, and corners with 2 Cr (Cr–I–Cr 95 to 101°) and 4 P. Through its 3 O and 3 I, Cr2 shares edges with 4 Cr, and corners with 4 Cr (Cr–I–Cr 95 to 152°) and 3 P. Through its 4 O, P shares corners with 7 Cr.", "The formation energy is relative to Cr's fitted energy, black P (measured enthalpies usually start from red P or else from white P, which lies higher), O₂'s fitted energy and solid I₂.", "The relaxed crystal is itself among the listed phases, one from the Materials Project, and the Materials Project or the COD lists a sample in its space group.", "Occupations of the d shells' natural orbitals, out of 1 for each spin, with U = 1 eV on Cr: Cr1, majority 0.99 × 2, 0.98, 0.95, 0.21 and minority 0.16, 0.08, 0.05, 0.04 × 2; Cr2, majority 0.99 × 3, 0.96, 0.24 and minority 0.16, 0.08, 0.05, 0.04, 0.03.", "The electrons with a U may settle in several states, and this is the lowest that a search found in this cell."]}, "run_times": {"relaxation_and_ground_state": ["The learned potential PET-OMat, first guess at the structure, which DFT may not use (32 atoms): 12 s on 4 vCPUs (AMD EPYC).", "r²SCAN+U single point, 65 runs (spin-polarised): from 12 s (32 atoms, 24 k-points, light settings) to 82 s (64 atoms, 48 k-points) on 16 vCPUs, summing to 24 min.", "r²SCAN+U search for the lowest filling of the orbitals (32 atoms, 9 k-points, spin-polarised, light settings): 2.0 min on 4 vCPUs (AMD EPYC).", "r²SCAN+U search for the lowest filling of the orbitals (64 atoms, 4 k-points, spin-polarised, light settings): 34 s on 16 vCPUs (AMD EPYC).", "r²SCAN+U relaxation, 2 runs (spin-polarised, 6 steps): 40 s (32 atoms, 24 k-points) and 82 s (64 atoms, 12 k-points) on 16 vCPUs.", "r²SCAN+U single point with band energies, 3 runs (64 atoms, spin-polarised): from 56 s (8 k-points, bands at 12 k-points) to 3.0 min (48 k-points, bands at 37 k-points) on 16 vCPUs (AMD EPYC), summing to 6.5 min.", "r²SCAN+U+SOC single point with band energies (64 atoms, 8 k-points, bands at 12 k-points): 3.2 min on 16 vCPUs (AMD EPYC).", "Together these used 9.7 vCPU-hours."]}}